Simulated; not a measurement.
{"formula": "ScPd4Cu", "space_group": "C2/m", "property": "orbital make-up of the electronic states", "method": {"name": "r²SCAN, with Löwdin's projections of the states", "program": "our DFT code", "known_error": "In our tests on 61 crystals, our DFT code and VASP agreed within 0.05 eV on a centre and 1 point on a share nine times in ten, but another choice of orbitals often changes a share by 10 to 60% of itself, and typically moves a centre by 0.1 eV, or by 0.3 for an early metal's d and 0.7 for a metal's p."}, "notes": ["Our DFT code projects the states on free atoms' orbitals, made orthogonal by Löwdin's method, and our own script averages over energy, so counts and shares are approximate.", "A shell's centre is the mean energy of the middle 80% of its filled states, over all its element's atoms, and its marks are the means around their 10% and 90% points. Its count includes its share of the bonds, so a formally empty shell has one too.", "Energies are from the Fermi level, and states are counted down to −12 eV, or −17 for Sc 3d. A shell may have gaps between its marks, so its centre is a mean and needn't be a level. Weight in a distant band can pull a mark far out, and the centre too.", "Densities of states are of both spins, and are converged to about 5%, except beside narrow peaks and in dips. Those at the Fermi level are averaged over about 0.1 eV, so beside a steep edge they take in its tail.", "The rest of the states lies in shells that aren't named, such as most elements' outer s, or in no orbital, as between the atoms. Most metals' empty p shells aren't projected on, so their neighbours' counts and shares take in part of that weight.", "The d shell of Sc is wide enough to take in part of the neighbours' states, so its weight in the filled states and at the Fermi level can be too high."], "values": {"filled_shells": {"Sc 3d": {"electrons_per_atom": 1.7, "centre_eV": -2.74, "lower_mark_eV": -4.6, "upper_mark_eV": -0.6}, "Pd 4d": {"electrons_per_atom": 9.4, "centre_eV": -2.75, "lower_mark_eV": -4.5, "upper_mark_eV": -0.9}, "Cu 3d": {"electrons_per_atom": 9.7, "centre_eV": -2.44, "lower_mark_eV": -3.9, "upper_mark_eV": -1.3}}, "states_at_the_fermi_level_per_eV_per_atom": 0.36, "mean_states_per_eV_per_atom_in_ranges_from_the_fermi_level": {"−1.5 to 0 eV": 1.22, "−0.3 to 0 eV": 0.42, "0 to 0.3 eV": 0.39, "0 to 1.5 eV": 0.35}, "shares_at_the_fermi_level_percent": {"Pd 4d": 40, "Sc 3d": 16, "Cu 3d": 5, "the rest": 39}, "states_at_the_fermi_level_per_eV_per_atom_of_its_element": {"Sc 3d": 0.33, "Pd 4d": 0.21, "Cu 3d": 0.11}}, "structure": {"cell": {"a": 9.051, "b": 3.73, "c": 5.645, "beta": 108.56}, "sites": [["Sc", "2a", 0, 0, 0], ["Pd", "4i", 0.3373, 0, 0.6667], ["Pd", "4i", 0.3405, 0, 0.1802], ["Cu", "2c", 0, 0, 0.5]], "relaxed_in": "r²SCAN", "starting_structure": "a calculated one from the Alexandria database"}, "ground_state": {"method": "r²SCAN", "program": "our DFT code", "energy_above_hull_meV_per_atom": 83, "magnetic_order": "none"}, "notes_on_the_results": {"notes": ["Within 1.5 eV of the Fermi level the density of states, per eV and atom and averaged over about 0.1 eV, is highest (1.99) at the lower end of that range. Within 1.5 eV of the Fermi level it is lowest (0.30) at +0.50 eV."]}, "run_times": {"this_property": ["Our DFT code, r²SCAN single point with density of states (6 atoms, 700 k-points, 4,332-point k-mesh for the density of states): 40 s on 16 vCPUs (Intel Xeon)."]}}